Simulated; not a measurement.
{"formula": "Ra2NiPuO6", "space_group": "Fm-3m", "property": "band gap", "method": {"name": "HSE06, without phonons or spin–orbit coupling", "program": "dft", "known_error": "We have no test on such magnets, and in our tests on four magnetic dioxides of actinides HSE06 missed the measured gap by 0.3 eV on average."}, "notes": ["The least direct gap is taken within one spin.", "HSE06's band edges were sought on its k-mesh, at points where the ground state's bands lie at or near their edges, and where its own levels pointed to a narrower gap. So a place that symmetry doesn't fix is usually taken from those bands, and is only rough.", "HSE06 with spin–orbit coupling isn't set up here for magnets.", "Spin–orbit coupling, which is left out, splits a partly filled f shell, and may change this gap markedly.", "Coordinates of k are in the reciprocal axes of the conventional cell.", "The remaining notes are on the crystal's structure and ground state.", "Nearly all the compounds of Ra from which the hull is built are copies of like elements' compounds, so a missing competing phase is likelier than usual.", "A partly filled 5f shell has several states in r²SCAN, and a calculation can end in one that is up to 0.1 eV per atom above the lowest, with another gap and another ranking of the magnetic orders.", "r²SCAN puts the filled 5f levels of plutonium too high and the empty ones too low, so the real gap may be much wider than r²SCAN's, as it was by 1.5 to 2 eV in our tests of three dioxides.", "r²SCAN+U can choose the wrong magnetic order, or give one to a crystal that really has none."], "caution": "Some of these results are doubtful; see the notes after them.", "structure": {"cell": {"a": 8.407}, "sites": [["Ra", "8c", 0.25, 0.25, 0.25], ["Ni", "4a", 0, 0, 0], ["Pu", "4b", 0.5, 0.5, 0.5], ["O", "24e", 0.2526, 0, 0]], "relaxed_in": "r²SCAN+U (U = 2.4 eV on Ni)", "starting_structure": "a guess, made by putting other elements into another crystal's structure, with its cell estimated from like compounds, by learned potentials and a fit to DFT's volumes"}, "values": {"band_gap_eV": 2.39, "gap_type": "indirect", "valence_top_at": "near k = (0.5, 0, 0)", "conduction_bottom_at": "L", "least_direct_gap_eV": 2.46, "least_direct_gap_at": "L", "band_gap_with_spin_orbit_eV": null, "sizes_of_the_largest_moments_within_atomic_spheres_μB": {"Pu": 2.37, "Ni": 1.67, "O": 0.12}}, "ground_state": {"method": "r²SCAN+U", "program": "dft", "energy_above_hull_meV_per_atom": 0, "band_gap_eV": 0.68, "magnetic_order": "ferromagnetic"}, "notes_on_the_results": {"notes": ["Both edges belong to the majority spin.", "HSE06's state is the lower of two that were found with the d or f orbitals filled differently, by 59 meV per atom.", "The remaining notes are on the crystal's structure and ground state.", "The ground state's moments on plutonium are the spins alone, without the orbital moments that spin–orbit coupling brings. The real moments on plutonium, and their order, may be quite different, or they may vanish.", "A distortion to a lower symmetry strains the crystal by up to 0.4%, which is averaged out in the structure that is given."]}, "run_times": {"this_property": ["HSE06 single point, 2 runs (10 atoms, 4×4×4 k-mesh, spin-polarised): 1.8 to 2.5 min each on 16 vCPUs.", "PBEsol+U single point, 2 runs (10 atoms, 16 k-points, spin-polarised): 6 s each on 4 vCPUs (Intel Xeon).", "PBEsol+U search for the lowest filling of the orbitals (10 atoms, 16 k-points, spin-polarised, light settings): 86 s on 4 vCPUs (Intel Xeon).", "Together these used 75 vCPU-minutes."]}}